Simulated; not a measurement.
{"formula": "RbCeS2", "space_group": "R-3m", "property": "a calculation that gave no result", "of": {"calculation": "the phonons' Boltzmann equation", "settings": {"functional": "r2SCAN", "temperature": 300, "grain": 100}}, "method": {"name": "the phonons' Boltzmann equation, for the crystal as relaxed in r²SCAN+rVV10", "program": "dft"}, "notes": ["The remaining notes are on the crystal's structure and ground state.", "r²SCAN leaves the 4f electron of trivalent Ce at the Fermi level, which can make an insulator a metal. A partly filled 4f shell has several states in r²SCAN, and a calculation can end in one that is up to 0.1 eV per atom above the lowest.", "r²SCAN+rVV10 can choose the wrong magnetic order, or give one to a crystal that really has none."], "caution": "The crystal's structure or ground state is in some doubt; see the notes after the results.", "structure": {"cell": {"a": 4.243, "c": 22.773}, "sites": [["Rb", "3a", 0, 0, 0], ["Ce", "3b", 0, 0, 0.5], ["S", "6c", 0, 0, 0.2331]], "relaxed_in": "r²SCAN+rVV10", "starting_structure": "a measured one from the Crystallography Open Database"}, "ground_state": {"method": "r²SCAN+rVV10", "program": "dft", "energy_above_hull_meV_per_atom": 0, "magnetic_order": "ferromagnetic", "kind_of_order_is_decided_in_this_method": false}, "notes_on_the_results": {"notes": ["The conductivity isn't settled, since in 1 of the first 2 pairs of displaced supercells the electrons settled with other magnetic moments than the crystal's at rest.", "The remaining notes are on the crystal's structure and ground state.", "The magnetic order is undecided, since the lowest states are too close to rank with confidence.", "The gap depends on the order: in r²SCAN+rVV10 and on the same k-points, another state, with opposed spins and no net moment, has a gap that is 0.07 eV wider.", "Beside the open 4f shell of trivalent Ce, the gap in r²SCAN+rVV10 usually opens at the 4f levels, and one of this size was typically a third of HSE06's in our tests."]}, "run_times": {"this_calculation": ["Drawing of randomly displaced supercells: 1 s on 4 vCPUs (Intel Xeon).", "r²SCAN+rVV10 single point, 4 runs (32 atoms, 2×2×2 k-mesh, spin-polarised): 20 to 45 min each on 16 vCPUs (AMD EPYC), summing to 2.0 h.", "Together these used 32 vCPU-hours."]}}